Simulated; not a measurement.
{"formula": "TiVCu4Zn2", "space_group": "P4/mmm", "property": "orbital make-up of the electronic states", "method": {"name": "r²SCAN, with Löwdin's projections of the states", "program": "our DFT code", "known_error": "In our tests on 61 crystals, our DFT code and VASP agreed within 0.05 eV on a centre and 1 point on a share nine times in ten, but another choice of orbitals often changes a share by 10 to 60% of itself, and typically moves a centre by 0.1 eV, or by 0.3 for an early metal's d and 0.7 for a metal's p."}, "notes": ["Our DFT code projects the states on free atoms' orbitals, made orthogonal by Löwdin's method, and our own script averages over energy, so counts and shares are approximate.", "A shell's centre is the mean energy of the middle 80% of its filled states, over all its element's atoms, and its marks are the means around their 10% and 90% points. Its count includes its share of the bonds, so a formally empty shell has one too.", "In our tests against measurement (in arXiv:1505.05245 and arXiv:2007.11150), r²SCAN put the d states of Zn and Cd 1.6 to 3.2 eV too high.", "Energies are from the Fermi level, and states are counted down to −12 eV, or −17 for Ti 3d, V 3d and Zn 3d. A shell may have gaps between its marks, so its centre is a mean and needn't be a level. Weight in a distant band can pull a mark far out, and the centre too.", "Densities of states are of both spins, and are converged to about 5%, except beside narrow peaks and in dips. Those at the Fermi level are averaged over about 0.1 eV, so beside a steep edge they take in its tail.", "The rest of the states lies in shells that aren't named, such as most elements' outer s, or in no orbital, as between the atoms. Most metals' empty p shells aren't projected on, so their neighbours' counts and shares take in part of that weight.", "The remaining notes are on the crystal's structure and ground state.", "r²SCAN can give a metal moments that are too large, or that the real one lacks, and can choose the wrong order."], "values": {"filled_shells": {"Ti 3d": {"electrons_per_atom": 3.2, "centre_eV": -2.02, "lower_mark_eV": -5.1, "upper_mark_eV": -0.3}, "V 3d": {"electrons_per_atom": 4.2, "centre_eV": -1.78, "lower_mark_eV": -4.6, "upper_mark_eV": -0.3}, "Cu 3d": {"electrons_per_atom": 9.7, "centre_eV": -3.53, "lower_mark_eV": -4.5, "upper_mark_eV": -2.6}, "Zn 3d": {"electrons_per_atom": 10.0, "centre_eV": -7.44, "lower_mark_eV": -7.6, "upper_mark_eV": -6.9}}, "states_at_the_fermi_level_per_eV_per_atom": 0.44, "mean_states_per_eV_per_atom_in_ranges_from_the_fermi_level": {"−1.5 to 0 eV": 0.6, "−0.3 to 0 eV": 0.46, "0 to 0.3 eV": 0.53, "0 to 1.5 eV": 0.68}, "shares_at_the_fermi_level_percent": {"V 3d": 35, "Ti 3d": 32, "Cu 3d": 12, "the rest": 20}, "states_at_the_fermi_level_per_eV_per_atom_of_its_element": {"Ti 3d": 1.12, "V 3d": 1.21, "Cu 3d": 0.11, "Zn 3d": 0.009}}, "structure": {"cell": {"a": 4.179, "c": 5.89}, "sites": [["Ti", "1a", 0, 0, 0], ["V", "1d", 0.5, 0.5, 0.5], ["Cu", "4i", 0, 0.5, 0.253], ["Zn", "1b", 0, 0, 0.5], ["Zn", "1c", 0.5, 0.5, 0]], "relaxed_in": "r²SCAN", "starting_structure": "a calculated one from the Open Quantum Materials Database"}, "ground_state": {"method": "r²SCAN", "program": "our DFT code", "energy_above_hull_meV_per_atom": 54, "magnetic_order": "antiferromagnetic"}, "notes_on_the_results": {"notes": ["Within 1.5 eV of the Fermi level the density of states, per eV and atom and averaged over about 0.1 eV, is highest (1.06) at +1.30 eV. Within 1.5 eV of the Fermi level it is lowest (0.41) at +0.45 eV."]}, "run_times": {"this_property": ["Our DFT code, r²SCAN single point with density of states (16 atoms, 225 k-points, 1,600-point k-mesh for the density of states, spin-polarised): 88 s on 16 vCPUs (AMD EPYC)."]}}